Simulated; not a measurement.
{"formula": "MgAl2C2", "space_group": "P-3m1", "property": "elastic stiffness", "method": {"name": "r²SCAN, from the stresses under strains of about 1% with the atoms relaxed, at 0 K", "program": "dft", "known_error": "In our tests of r²SCAN on semiconductors and insulators without moments, the bulk modulus was typically 6% from the measured one (167 crystals), and the shear modulus 4%, mostly too high (57)."}, "notes": ["The constants are the independent ones, in Voigt's notation, with x along a and y in the plane of a and b.", "The first three moduli are a polycrystal's, as Hill's means of Reuss's and Voigt's bounds, and they give the sound speeds and the Debye temperature. The hydrostatic bulk modulus is a single crystal's, in the limit of zero pressure. The minimum conductivity is Cahill's estimate of what vibrations alone would carry in the same solid fully disordered, at high temperature, and isn't the crystal's.", "An elastically stable crystal can still have unstable vibrations.", "The remaining notes are on the crystal's structure and ground state.", "The gap in r²SCAN is typically 20 to 30% too narrow, by our tests."], "caution": "Some of these results are doubtful; see the notes after them.", "structure": {"cell": {"a": 3.373, "c": 5.784}, "sites": [["Mg", "1a", 0, 0, 0], ["Al", "2d", "1/3", "2/3", 0.3505], ["C", "2d", "1/3", "2/3", 0.7296]], "relaxed_in": "r²SCAN", "starting_structure": "a measured one from the Crystallography Open Database"}, "values": {"bulk_modulus_GPa": 144, "shear_modulus_GPa": 101, "young_modulus_GPa": 245, "poisson_ratio": 0.22, "elastically_stable": true, "elastic_constants_GPa": {"C11": 357, "C12": 86.9, "C13": 47.8, "C33": 245, "C44": 92.3, "C14": -57.9}, "density_g_per_cm3": 2.98, "hydrostatic_bulk_modulus_GPa": 140, "bulk_modulus_bounds_GPa": [140, 147], "shear_modulus_bounds_GPa": [85.7, 116], "universal_anisotropy_index": 1.8, "bulk_over_shear_modulus": 1.43, "young_moduli_along_x_y_z_GPa": [270, 270, 234], "linear_compressibilities_along_x_y_z_per_TPa": [1.89, 1.89, 3.35], "longitudinal_sound_speed_km_per_s": 9.66, "transverse_sound_speed_km_per_s": 5.81, "mean_sound_speed_km_per_s": 6.43, "debye_temperature_K": 851, "minimum_lattice_thermal_conductivity_W_per_m_K": 2.3}, "ground_state": {"method": "r²SCAN", "program": "dft", "energy_above_hull_meV_per_atom": 0, "magnetic_order": "none"}, "notes_on_the_results": {"notes": ["The crystal is so anisotropic that its polycrystal's shear modulus, and what follows from that, is only a rough guide."]}, "run_times": {"this_property": ["r²SCAN relaxation in a fixed cell for the elastic constants, 4 runs (5 atoms, 375 k-points, 4 steps): 7 to 16 s each on 4 vCPUs (AMD EPYC), summing to 39 s."]}}